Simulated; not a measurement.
{"formula": "La3Pt2In3", "space_group": "P-62m", "property": "Bader charges", "method": {"name": "r²SCAN, with Bader's analysis of the density", "program": "our DFT code", "known_error": "In our tests on over 100 crystals, our DFT code's and VASP's mean charges of an element differed by 0.01 e in the median, and by about 0.3 e at most, in perchlorates, where our DFT code's match a calculation with all the electrons."}, "notes": ["A Bader charge is not an oxidation state: in a salt it's usually smaller, and in an alloy it also counts how the atoms share the space.", "Our own script averages the atoms' charges, and gives any maximum of the density on a bond between two like atoms of a non-metal or metalloid to those atoms.", "Electrons between the atoms, as in an electride, count as an atom's unless the density has a maximum there.", "The values leave out spin–orbit coupling."], "values": {"mean_charges_e": {"La": 1.47, "Pt": -1.55, "In": -0.44}, "mean_basin_volumes_Å3": {"La": 22.3, "Pt": 28.1, "In": 29.5}}, "structure": {"cell": {"a": 7.902, "c": 3.916}, "sites": [["La", "3f", 0.4192, 0, 0], ["Pt", "2d", "1/3", "2/3", 0.5], ["In", "3g", 0.7727, 0, 0.5]], "relaxed_in": "r²SCAN", "starting_structure": "a calculated one from the Alexandria database"}, "ground_state": {"method": "r²SCAN", "program": "our DFT code", "energy_above_hull_meV_per_atom": 42, "magnetic_order": "none"}, "run_times": {"this_property": ["Our DFT code, r²SCAN single point with Bader charges (8 atoms, 637 k-points): 35 s on 4 vCPUs (AMD EPYC)."]}}